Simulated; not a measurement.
{"formula": "Ag2SnTe2Se", "space_group": "Cmc2_1", "property": "point defect", "of": {"defect": "Sn on Ag's site"}, "method": {"name": "r²SCAN+rVV10 supercell at one k-point, searched from several starting structures in PBEsol, corrected for its size, and set against HSE06's band edges", "program": "VASP 6.6.1, with our DFT code for the band edges and the permittivity, and pydefect 0.10.1 for the correction"}, "notes": ["The remaining notes are on the crystal's structure and ground state.", "The ground state's two gaps alone don't show whether spin–orbit coupling has inverted the bands.", "r²SCAN+rVV10 puts Cu's and Ag's filled d levels too high, so such a compound's gap is typically 0.6 to 1.1 eV too narrow, and can close."], "caution": "Some of these results are doubtful; see the notes after them.", "values": {"host_band_gap_eV": 0.54, "stable_charges": [1, -1], "further_charges_may_be_stable": true, "transition_levels": [{"charges": "+1/-1", "above_valence_band_eV": 0.52, "below_conduction_band_eV": 0.02}], "formation_energy_with_fermi_level_at_valence_band_top_eV": {"+3": 1.45, "+1": 0.57, "-1": 1.61}, "formation_energy_with_fermi_level_in_mid_gap_eV": 0.84, "growth_for_these_energies": {"favours_the_defect": "most", "chemical_potentials_from_elements_at_0_K_eV": {"Sn": -0.71, "Ag": -0.12}, "in_equilibrium_with": ["the phases into which the crystal would decompose, in its place", "elemental Te", "solid Ag₂Te from the Materials Project", "solid AgSnTe₂ (structure by analogy)"]}}, "structure": {"cell": {"a": 13.449, "b": 7.629, "c": 7.246}, "sites": [["Ag", "8b", 0.1559, 0.1683, 0], ["Sn", "4a", 0, 0.3402, 0.494], ["Te", "8b", 0.1681, 0.1746, 0.379], ["Se", "4a", 0, 0.3385, 0.8631]], "relaxed_in": "r²SCAN+rVV10", "starting_structure": "a calculated one from the Alexandria database"}, "ground_state": {"method": "r²SCAN+rVV10", "program": "our DFT code", "energy_above_hull_meV_per_atom": 58, "magnetic_order": "none"}, "notes_on_the_results": {"notes": ["Charges from +3 to −1 were calculated, in a supercell of 48 atoms whose images lie 10.5 Å apart. There, at one mean-value k-point, away from Γ, VASP relaxed 19 defect structures with PBEsol, and then, with r²SCAN+rVV10, the best at each charge that the defect held. A relaxation stops, often at its first step in the second functional, once it is predicted to gain under 4 meV more in the first or 8 meV in the second, and that gain is counted. One that runs out of steps may have up to 50 meV left. The size correction (after Kumagai and Oba) uses a static permittivity of 12.0 to 14.3 by axis, from our DFT code's perturbation theory with r²SCAN. That functional gives this crystal a direct gap of only 0.20 eV, so the permittivity is a rough one, from a coarse k-mesh that avoids the points of high symmetry.", "Aligned by the mean electrostatic potential, HSE06's valence-band top lies 0.27 eV below r²SCAN+rVV10's, and its conduction-band bottom 0.11 eV above r²SCAN+rVV10's, whose gap is 0.15 eV with the supercell's settings. These values leave out spin–orbit coupling, which narrows the ground state's gap by 0.09 eV. Unless it is said below, a deep level stays put while those edges move, so its depth changes by that edge's shift.", "The level (+1/−1) is where those two charges cross, but the charge 0 may be stable between them, since not every starting structure settled in the search for a distortion that traps its electron. The charge of −1 may not be stable at all, since the state at a charge of 0 may lie lower.", "At a charge of +1, it has 3 Te at 2.94 to 2.98 Å and 1 Se at 3.24 Å, where Ag had 1 Se at 2.66 Å and 3 Te at 2.75 to 2.79 Å, and lies 0.3 Å off the site, and one Se atom has moved 0.9 Å away from the defect's site. At a charge of −1, it has 3 Te at 2.93 to 3.06 Å and 1 Se at 3.01 Å, where Ag had 1 Se at 2.66 Å and 3 Te at 2.75 to 2.79 Å, and lies 0.7 Å off the site, and one Se atom has moved 0.8 Å off its site.", "These energies put the crystal 58 meV per atom above its competing phases of other formulas, so it is taken as level with them, which narrows the chemical potentials' range or fixes them.", "Not every starting structure settled in the search for a distortion that traps an electron at a charge of +1, so a lower state at a charge of 0 may have been missed.", "These further numbers aren't settled. By r²SCAN+rVV10's own states, at +3, +1, 0 and −1, (+1/0) lies 0.04 eV inside the conduction band.", "No growth is in equilibrium with so unstable a crystal. Its own atoms' chemical potentials are on average 0.06 eV higher than those that are used, and one element's may be many times that, which would shift the formation energies, but not the levels.", "At a charge of +3, where it isn't stable, the last carriers may be the band's own, which only so small a cell holds near the defect. The level (+1/−1) lies so near the conduction-band bottom that the charge −1 may not be stable. Only the nearest neighbours are listed, so longer bonds may be left out."], "on_the_method": {"known_error": "This sort of defect wasn't checked systematically, but donors' levels deeper than 0.1 eV were 0.4 eV from measured ones on average, and anion vacancies' 0.6 eV; formation energies were 0.5 eV off for Schottky and Frenkel pairs, nearly all in halides, and a like calculation of neutral oxygen vacancies was 0.8 eV off."}}, "run_times": {"this_property": ["Our DFT code, r²SCAN single point, 2 runs (12 atoms): 32 s (36 k-points) and 43 s (5×5×5 k-mesh) on 4 vCPUs (Intel Xeon).", "Our DFT code, r²SCAN single point with band energies, 2 runs (12 atoms, 72 k-points): 37 s (bands at 11 k-points) and 3.5 min (bands at 76 k-points) on 4 vCPUs.", "Our DFT code, HSE06 single point with band energies, 2 runs (12 atoms, 48 k-points): 4.6 min (bands at 2 k-points) and 5.1 min (bands at 4 k-points) on 16 vCPUs (AMD EPYC).", "Our DFT code, HSE06 single point (12 atoms, 48 k-points): 3.4 min on 16 vCPUs (AMD EPYC).", "Our DFT code, r²SCAN single point with band energies (12 atoms, 64 k-points, bands at 4 k-points): 21 s on 4 vCPUs (AMD EPYC).", "Our DFT code, r²SCAN DFPT permittivity and Born charges with their ground state (12 atoms, 3×3×3 k-mesh): 3.4 min on 16 vCPUs (AMD EPYC).", "Our DFT code, r²SCAN DFPT Γ-point phonons with their ground state (12 atoms, 3×3×3 k-mesh): 40 min on 16 vCPUs (AMD EPYC).", "pydefect, finite-size charge corrections, 26 runs: 2 to 4 s each on 4 vCPUs (AMD EPYC), summing to 60 s.", "Its runs, timed or not, include those on the perfect crystal, and any on an element, but not those behind its hull of competing phases."]}}